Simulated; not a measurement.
{"formula": "LaPt2CuGa2", "space_group": "Cmmm", "property": "orbital make-up of the electronic states", "method": {"name": "r²SCAN, with Löwdin's projections of the states", "program": "our DFT code", "known_error": "In our tests on 61 crystals, our DFT code and VASP agreed within 0.05 eV on a centre and 1 point on a share nine times in ten, but another choice of orbitals often changes a share by 10 to 60% of itself, and typically moves a centre by 0.1 eV, or by 0.3 for an early metal's d and 0.7 for a metal's p."}, "notes": ["Our DFT code projects the states on free atoms' orbitals, made orthogonal by Löwdin's method, and our own script averages over energy, so counts and shares are approximate.", "A shell's centre is the mean energy of the middle 80% of its filled states, over all its element's atoms, and its marks are the means around their 10% and 90% points. Its count includes its share of the bonds, so a formally empty shell has one too.", "Energies are from the Fermi level, and states are counted down to −12 eV, or −17 for La 5d, Ga 4s and Ga 4p. A shell may have gaps between its marks, so its centre is a mean and needn't be a level. Weight in a distant band can pull a mark far out, and the centre too.", "Densities of states are of both spins, and are converged to about 5%, except beside narrow peaks and in dips. Those at the Fermi level are averaged over about 0.1 eV, so beside a steep edge they take in its tail.", "The rest of the states lies in shells that aren't named, such as most elements' outer s, or in no orbital, as between the atoms. Most metals' empty p shells aren't projected on, so their neighbours' counts and shares take in part of that weight.", "The d shell of La is wide enough to take in part of the neighbours' states, so its weight in the filled states and at the Fermi level can be too high.", "The f shell of La is empty in the free atom, so its count is mixed in from other states, and its weight in the filled states and at the Fermi level depends much on the projection.", "These states are calculated without spin–orbit coupling, which would split Pt 5d."], "values": {"filled_shells": {"La 5d": {"electrons_per_atom": 2.1, "centre_eV": -2.94, "lower_mark_eV": -7.3, "upper_mark_eV": -0.3}, "La 4f": {"electrons_per_atom": 0.2, "centre_eV": -2.36, "lower_mark_eV": -5.2, "upper_mark_eV": -0.2}, "Pt 5d": {"electrons_per_atom": 8.9, "centre_eV": -3.77, "lower_mark_eV": -5.7, "upper_mark_eV": -2.1}, "Cu 3d": {"electrons_per_atom": 9.7, "centre_eV": -3.33, "lower_mark_eV": -4.5, "upper_mark_eV": -2.3}, "Ga 4s": {"electrons_per_atom": 1.2, "centre_eV": -7.3, "lower_mark_eV": -9.6, "upper_mark_eV": -2.1}, "Ga 4p": {"electrons_per_atom": 2.3, "centre_eV": -3.78, "lower_mark_eV": -7.2, "upper_mark_eV": -0.7}}, "states_at_the_fermi_level_per_eV_per_atom": 0.51, "mean_states_per_eV_per_atom_in_ranges_from_the_fermi_level": {"−1.5 to 0 eV": 0.41, "−0.3 to 0 eV": 0.53, "0 to 0.3 eV": 0.5, "0 to 1.5 eV": 0.49}, "shares_at_the_fermi_level_percent": {"La 5d": 28, "Ga 4p": 24, "Pt 5d": 17, "Cu 3d": 7, "Ga 4s": 4, "La 4f": 3, "the rest": 17}, "states_at_the_fermi_level_per_eV_per_atom_of_its_element": {"La 5d": 0.84, "La 4f": 0.086, "Pt 5d": 0.26, "Cu 3d": 0.2, "Ga 4s": 0.062, "Ga 4p": 0.37}}, "structure": {"cell": {"a": 5.654, "b": 9.459, "c": 3.981}, "sites": [["La", "2a", 0, 0, 0], ["Pt", "4f", 0.25, 0.25, 0.5], ["Cu", "2c", 0.5, 0, 0.5], ["Ga", "4i", 0, 0.3421, 0]], "relaxed_in": "r²SCAN", "starting_structure": "a calculated one from the Open Quantum Materials Database"}, "ground_state": {"method": "r²SCAN", "program": "our DFT code", "energy_above_hull_meV_per_atom": 90, "magnetic_order": "none"}, "notes_on_the_results": {"notes": ["Within 1.5 eV of the Fermi level the density of states, per eV and atom and averaged over about 0.1 eV, is highest (0.72) at +0.85 eV. It stays above half of that from −0.62 to +1.18 eV. Within 1.5 eV of the Fermi level it is lowest (0.32) at +1.25 eV."]}, "run_times": {"this_property": ["Our DFT code, r²SCAN single point with density of states (6 atoms, 576 k-points, 3,332-point k-mesh for the density of states): 25 s on 16 vCPUs (Intel Xeon)."]}}